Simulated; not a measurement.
{"formula": "Sr4PtAsO", "space_group": "I4mm", "property": "plasma frequency and Fermi velocity", "method": {"name": "r²SCAN+rVV10", "program": "The DFT code and BoltzTraP2 26.3.1", "known_error": "In our tests on 28 metals, its plasma frequencies missed the measured ones by 13% in the median and were mostly too high, most of all in the magnets Fe and FeSn, at 1.7 and 2.6 times the measured."}, "notes": ["BoltzTraP2 interpolated the bands from 264 irreducible k-points. The sums over the Fermi surface are at 300 K, without spin–orbit coupling. The plasma frequency is Drude's, unscreened. All electrons are taken to have one mean free path λ, which isn't calculated. Correlations that make electrons heavier are left out."], "structure": {"cell": {"a": 4.839, "c": 15.873}, "sites": [["Sr", "2a", 0, 0, 0], ["Sr", "2a", 0, 0, 0.3495], ["Sr", "4b", 0, 0.5, 0.1768], ["Pt", "2a", 0, 0, 0.811], ["As", "2a", 0, 0, 0.5424], ["O", "2a", 0, 0, 0.1681]], "relaxed_in": "r²SCAN+rVV10", "starting_structure": "a calculated one from the Alexandria database"}, "values": {"plasma_frequency_eV": 2.21, "rms_fermi_velocity_1e5_m_per_s": 3.88, "resistivity_times_mean_free_path_1e-16_ohm_m2": 40.4, "lowest_plasma_frequency_eV": 0.45, "highest_plasma_frequency_eV": 2.69, "resistivity_times_mean_free_path_along_best_axis_1e-16_ohm_m2": 27.3, "resistivity_times_mean_free_path_along_worst_axis_1e-16_ohm_m2": null}, "ground_state": {"method": "r²SCAN+rVV10", "program": "dft", "energy_above_hull_meV_per_atom": 83, "magnetic_order": "none"}, "notes_on_the_results": {"notes": ["The plasma frequency is 2.69 eV in the ab plane and 0.45 along c, with a root mean square of 2.21. On their own k-mesh, these sums have 0.33 states per eV and atom at the Fermi level.", "The resistivity times λ is 27.3 × 10⁻¹⁶ Ω m² in the ab plane and 1000 along c, with a harmonic mean of 40.4. A product of over 999 isn't given as a value, since it is only rough, and the k-mesh's noise can make it far too low."]}, "run_times": {"this_property": ["r²SCAN+rVV10 single point with band energies (7 atoms, 243 k-points, bands at 46 k-points): 18 s on 4 vCPUs (AMD EPYC).", "r²SCAN+rVV10 single point with band energies, 4 runs (7 atoms, 243 k-points): from 6 s (bands at 264 k-points) to 17 s (bands at 320 k-points) on 16 vCPUs (AMD EPYC), summing to 46 s.", "BoltzTraP2, band interpolation and Boltzmann transport, 3 runs (7 atoms, 2 bands): from 3 s (264 irreducible k-points) to 4 s (108 irreducible k-points) on 4 vCPUs (AMD EPYC), summing to 11 s.", "Together these used 14 vCPU-minutes."]}}